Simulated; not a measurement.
{"formula": "Au6SnSb", "space_group": "I4/mmm", "property": "orbital make-up of the electronic states", "method": {"name": "r²SCAN, with Löwdin's projections of the states", "program": "our DFT code", "known_error": "In our tests on 61 crystals, our DFT code and VASP agreed within 0.05 eV on a centre and 1 point on a share nine times in ten, but another choice of orbitals often changes a share by 10 to 60% of itself, and typically moves a centre by 0.1 eV, or by 0.3 for an early metal's d and 0.7 for a metal's p."}, "notes": ["Our DFT code projects the states on free atoms' orbitals, made orthogonal by Löwdin's method, and our own script averages over energy, so counts and shares are approximate.", "A shell's centre is the mean energy of the middle 80% of its filled states, over all its element's atoms, and its marks are the means around their 10% and 90% points. Its count includes its share of the bonds, so a formally empty shell has one too.", "Energies are from the Fermi level, and states are counted down to −12 eV, or −17 for Sn 5s, Sn 5p, Sb 5s and Sb 5p. A shell may have gaps between its marks, so its centre is a mean and needn't be a level. Weight in a distant band can pull a mark far out, and the centre too.", "Densities of states are of both spins, and are converged to about 5%, except beside narrow peaks and in dips. Those at the Fermi level are averaged over about 0.1 eV, so beside a steep edge they take in its tail.", "The rest of the states lies in shells that aren't named, such as most elements' outer s, or in no orbital, as between the atoms. Most metals' empty p shells aren't projected on, so their neighbours' counts and shares take in part of that weight.", "These states are calculated without spin–orbit coupling, which would split Au 5d, Sb 5p and Sn 5p."], "structure": {"cell": {"a": 5.256, "c": 11.302}, "sites": [["Au", "4e", 0, 0, 0.2476], ["Au", "8g", 0, 0.5, 0.1276], ["Sn", "2a", 0, 0, 0], ["Sb", "2b", 0, 0, 0.5]], "relaxed_in": "r²SCAN", "starting_structure": "a calculated one from the Alexandria database"}, "values": {"filled_shells": {"Au 5d": {"electrons_per_atom": 9.7, "centre_eV": -4.6, "lower_mark_eV": -6.3, "upper_mark_eV": -2.9}, "Sn 5s": {"electrons_per_atom": 1.7, "centre_eV": -7.23, "lower_mark_eV": -9.8, "upper_mark_eV": -1.4}, "Sn 5p": {"electrons_per_atom": 2.6, "centre_eV": -4.45, "lower_mark_eV": -7.6, "upper_mark_eV": -0.8}, "Sb 5s": {"electrons_per_atom": 1.9, "centre_eV": -9.43, "lower_mark_eV": -11.6, "upper_mark_eV": -2.3}, "Sb 5p": {"electrons_per_atom": 3.3, "centre_eV": -4.36, "lower_mark_eV": -7.5, "upper_mark_eV": -0.7}}, "states_at_the_fermi_level_per_eV_per_atom": 0.19, "mean_states_per_eV_per_atom_in_ranges_from_the_fermi_level": {"−1.5 to 0 eV": 0.32, "−0.3 to 0 eV": 0.22, "0 to 0.3 eV": 0.22, "0 to 1.5 eV": 0.34}, "shares_at_the_fermi_level_percent": {"Sb 5p": 20, "Au 5d": 20, "Sn 5p": 17, "Sn 5s": 4, "Sb 5s": 2, "the rest": 37}, "states_at_the_fermi_level_per_eV_per_atom_of_its_element": {"Au 5d": 0.051, "Sn 5s": 0.066, "Sn 5p": 0.25, "Sb 5s": 0.026, "Sb 5p": 0.31}}, "ground_state": {"method": "r²SCAN", "program": "our DFT code", "energy_above_hull_meV_per_atom": 75, "magnetic_order": "none"}, "notes_on_the_results": {"notes": ["Within 1.5 eV of the Fermi level the density of states, per eV and atom and averaged over about 0.1 eV, is highest (0.42) at +0.50 eV. Within 1.5 eV of the Fermi level it is lowest (0.19) at −0.05 eV.", "The remaining notes are on the crystal's structure and ground state.", "The crystal's relaxation began in space group Fmmm with 8 atoms in the primitive cell, and ended within 0.03 Å of the higher symmetry of space group I4/mmm."]}, "run_times": {"this_property": ["Our DFT code, r²SCAN single point with density of states (8 atoms, 8×8×8 k-mesh, 14×14×14 k-mesh for the density of states): 29 s on 16 vCPUs (AMD EPYC)."]}}